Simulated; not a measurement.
{"property": "capture of carriers at a defect's level", "host": "α-Al₂O₃", "formula": "Al2O3", "space_group": "R-3c", "defect": "Mg on a site of Al next to an interstitial H", "symbol": "Mg_Al–H_i", "level": "(+1/0)", "series": ["Capture at the levels of Mg_Al–H_i in α-Al₂O₃", "Capture at the (+1/0) level of Mg_Al in α-Al₂O₃, alone and with a neighbouring defect", "Capture at the (+1/0) level of H_i in α-Al₂O₃, alone and with a neighbouring defect"], "method": "Every value is calculated by DFT, and not measured, in our plane-wave PAW DFT code. Each is under its method's name: the screened hybrid HSE06; DD-r²SCAN, which is r²SCAN with a share of 1/ε∞ = 0.322 of unscreened exact exchange; the middle-range hybrid HISS; or plain r²SCAN, whose gap is too narrow. The cell has 190 sites, on r²SCAN's lattice, with one mean-value k-point and smooth cutoffs centred on 510 eV (HSE06 and HISS) and 540 eV (DD-r²SCAN and r²SCAN). Each charge's start came from a search of many sites, shapes and spins in r²SCAN and HSE06, on an earlier build. HSE06 relaxed those starts. To find two states that a downhill path joins, one charge's structure is then given the other charge and relaxed. Each method relaxed both states at those spins, and followed each along the line through the minima, with closed shells kept unpolarised. Lower electronic states were searched for at both minima's structures, and not at the other points. The points take a looser SCF tolerance than the default, which moved a test's energy by under 0.2 meV. Where the carrier leaves its orbital on the defect, the difference of the two curves is extended as a straight line. Levels have Kumagai and Oba's correction (Phys. Rev. B 89, 195205), and count from that method's own band edges. The ions beyond the cell are added, as a second vibration that a point charge displaces, to the relaxation energies, Huang–Rhys factors, light, barriers and cross-sections. Cross-sections follow Alkauskas, Yan and Van de Walle (Phys. Rev. B 90, 075202), on each method's anharmonic curves. All take HSE06's electron–phonon coupling with the bands within 26 meV of the edge, uncorrected for the cell's charge, and a point charge's Sommerfeld factor at HSE06's harmonic mean mass. That analysis is by our own code. There is no spin–orbit coupling, dispersion term, vibrational entropy or narrowing of the gap by vibrations.", "lab_check": {"result": "This kind missed most of the marks that were set before it was compared with measurements. Only its levels passed. The figures are HSE06's, mostly for Si, Ge and GaN, and no gate oxide or silicon nitride was checked.", "levels": "Passed in HSE06 and DD-r²SCAN, and missed in the other two. 55 of 57 were found, and missed by 0.13 eV on average (10% of the gap), and by up to 0.67. DD-r²SCAN's missed by 0.13, HISS's by 0.18 and r²SCAN's by 0.28. Differences within a host missed by 0.14 eV, which is 90% of their mean size, though those over 0.2 eV had the right sign in 93% of pairs. The only three in oxides (Ga₂O₃ and ZnO) were all about 0.4 eV too shallow (34 to 71% of their depth). HSE06's gaps of GaN and AlN are 8% too narrow, and the other hybrids' 5 to 16% too wide. Oxides' gaps may be further off.", "relaxation_energies": "Missed. 20 were too large by 0.17 eV on average (53% of the measured mean), as an offset and not a factor, and the other hybrids' were larger still. In GaN about 0.07 eV of that comes from how the measured ones are defined. Changes within a host were good to 28%, and those over 0.1 eV had the right sign in 96% of pairs. Ten phonon energies were 37% too low, largely as they leave out the ions beyond the cell.", "light": "Missed. All 16 energies were too low, by 0.45 eV on average (17%; DD-r²SCAN's missed by 12% and HISS's by 11%) and by up to 1.3 in ZnO, though changes over 0.2 eV within a host all had the right sign. Ten widths in GaN were within 11% on average, but their order was unreliable.", "cross_sections": "Missed badly. 30 of 44 got a value. The 16 that release under three times their relaxation energy were off by a median factor of 10, and by up to 10⁵. The other 14 were off by a median factor of about 6,000, and by up to 10¹⁰ or more, nearly all too low, as were all 7 at attractive centres.", "barriers": "Missed. The cross-sections' own had a value for only 11, which missed by 0.02 eV on average, or as much as their size. Of the 16 classical barriers on the curves, 8 were under 0.1 eV, and the rest were 0.12 to 2.3 eV. So a high barrier or a small cross-section here doesn't show that the real capture is slow."}, "known_error": "A random sample, of 69 levels of 25 defects, was repeated in HSE06 in a cell about twice as large, at one k-point. In gaps over 2 eV the levels moved by 0.3% of the gap on average, the relaxation energies by 1.5% of their mean and the barriers by 5% of theirs. In narrower gaps those were 1.3%, 7% and 27%, the last mostly in a few cases. Cross-sections typically moved under twofold, but at worst by over 10⁵ (in Ge). By the later, fuller set of those repeats, about one in nine distances between the minima, and one in seven Huang–Rhys factors, moved by 10% or more. Searching 26 crossings in all coordinates changed their barriers by about 20% of their mean, and lowered 5 by over 0.1 eV. In a small cell, VASP's HSE06 repeated 172 sums of the two relaxation energies to 0.3% of their mean in the wider gaps, and to 0.5% in the narrower. In one more it ended in another electronic state, and was 55% higher. A barrier that rests on an extended curve is rough. Searching 61 defects again, with three times the random moves, found a lower state at 7 of their 183 stable charges (4%).", "definitions": "Q is the mass-weighted distance along the straight line from the higher charge's minimum (x = 0) to the lower's (x = 1). A charge's relaxation energy is its energy at the other's structure above its own minimum. Its phonon energy is from the cell's curvature along Q about that minimum, and its Huang–Rhys factor counts the phonons in its relaxation. A barrier on the curves is the least classical energy at which the two states meet, with the carrier at its band's edge. Tunnelling or a crossing off the line can make a real activation energy far lower, and a repulsive centre's field adds to it. Marcus's is (released − λ)²/4λ, for the mean relaxation energy λ, where the two are within twofold. A capture is inverted if it releases more than the final charge's relaxation energy. Light's energies are vertical ones, between the level and that band's edge. They're given where they lie in the gap and both charges keep the carrier on the defect, and don't show that it glows. A width is at half height, for a Gaussian. It takes one vibration along the line for all those in the cell, and so is narrower than they would give wherever soft and stiff ones both take part. A cross-section is for direct capture by many phonons alone, into one final structure, and is the coefficient over √(3kT/m), with the density-of-states mass. It leaves out capture through excited or hydrogen-like states, other vibrations, Auger capture and light, so a real one can be far larger. The carrier is taken to be in its band, though many oxides trap holes by themselves. A host's atom between the sites, with an empty site beside it, has sometimes just swung aside by about 1 Å, with its bonds whole. A small v is a vacancy.", "notes_with_values_in_HSE06_unless_they_name_another_method": ["Some of these results are doubtful; see the notes after them."], "band_gap_eV": {"HSE06": 8.11, "DD-r²SCAN": 10.15, "HISS": 9.45, "r²SCAN": 7.15}, "level_above_valence_band_eV": {"HSE06": 0.31, "DD-r²SCAN": 1.31, "HISS": 0.76}, "distance_between_the_minima_u½Å": {"HSE06": 1.86, "DD-r²SCAN": 1.99, "HISS": 1.98}, "longest_move_of_an_atom_Å": {"HSE06": 0.24, "DD-r²SCAN": 0.23, "HISS": 0.23}, "part_of_each_relaxation_energy_from_ions_beyond_the_cell_eV": 0.39, "states": [{"charge": 1, "net_spin_μB": 1, "structure_in_HSE06": "One H lies between the sites, with 1 O at 0.99 Å. One Mg lies on a 6-fold site of Al, with 6 O at 1.93 to 2.27 Å and 1 H at 1.99 Å. Those two atoms are 1.99 Å apart.", "relaxation_is_a_rough_one_from_an_extended_curve_in": "HSE06, DD-r²SCAN and HISS", "relaxation_energy_eV": {"HSE06": 1.24, "DD-r²SCAN": 1.61, "HISS": 1.55}, "phonon_energy_meV": {"HSE06": 48, "DD-r²SCAN": 54, "HISS": 54}, "Huang_Rhys_factor": {"HSE06": 21.0, "DD-r²SCAN": 26.0, "HISS": 25.0}}, {"charge": 0, "net_spin_μB": 0, "structure_in_HSE06": "One H lies between the sites, with 1 O at 0.99 Å. One Mg lies on a 6-fold site of Al, with 6 O at 1.87 to 2.23 Å and 1 H at 1.98 Å. Those two atoms are 1.98 Å apart.", "relaxation_energy_eV": {"HSE06": 1.65, "DD-r²SCAN": 1.89, "HISS": 1.89}, "phonon_energy_meV": {"HSE06": 59, "DD-r²SCAN": 60, "HISS": 60}, "Huang_Rhys_factor": {"HSE06": 25.0, "DD-r²SCAN": 28.0, "HISS": 28.0}}], "electron_capture": {"reaction": "Mg_Al–H_i(+1) + e⁻ → Mg_Al–H_i(0)", "centre": "attractive", "energy_released_eV": {"HSE06": 7.81, "DD-r²SCAN": 8.84, "HISS": 8.69}, "barrier_on_the_curves_eV": {"HSE06": "over 2.5", "DD-r²SCAN": "over 2.5", "HISS": "over 2.5"}, "Marcus's_barrier_eV": {"HSE06": "over 2.5", "DD-r²SCAN": "over 2.5", "HISS": "over 2.5"}, "emitted_light_eV": {"HSE06": 6.16, "DD-r²SCAN": 6.96, "HISS": 6.8}, "its_width_at_0_K_eV": {"HSE06": 0.8, "DD-r²SCAN": 0.82, "HISS": 0.82}, "doubts_on_the_cross_section": "In HSE06 the capture releases over three times its relaxation energy, where one vibration gives far too little, and other routes usually take over. An attractive centre often captures much faster through its hydrogen-like states.", "direct_multiphonon_cross_section_at_300_K_cm²": {"HSE06": "under 1e-24", "DD-r²SCAN": "under 1e-24", "HISS": "under 1e-24"}, "in_HSE06": {"coupling_eV_per_u½Å": 0.037, "coupling_taken_at": "Mg_Al–H_i(+1)", "Sommerfeld_factor_at_300_K": 10.0}}, "hole_capture": {"reaction": "Mg_Al–H_i(0) + h⁺ → Mg_Al–H_i(+1)", "centre": "neutral", "energy_released_eV": {"HSE06": 0.31, "DD-r²SCAN": 1.31, "HISS": 0.76}, "barrier_rests_on_an_extended_curve_in": "HSE06 and DD-r²SCAN", "barrier_on_the_curves_eV": {"DD-r²SCAN": 0.02}, "Marcus's_barrier_eV": {"HSE06": 0.22, "DD-r²SCAN": 0.03, "HISS": 0.13}, "absorbed_light_that_frees_the_carrier_eV": {"HSE06": 1.96, "DD-r²SCAN": 3.19, "HISS": 2.65}, "direct_multiphonon_cross_section_at_300_K_cm²": {"HSE06": 5e-18, "DD-r²SCAN": 2.1e-15, "HISS": 6.9e-17}, "its_range_among_the_hybrids_in_decades": 2.6, "in_HSE06": {"coupling_eV_per_u½Å": 0.019, "coupling_taken_at": "Mg_Al–H_i(+1)", "Sommerfeld_factor_at_300_K": 1.0, "coefficient_at_300_K_cm³_per_s": 4e-11, "cross_section_cm²": {"150 K": 1.5e-18, "450 K": 1.5e-17}, "its_activation_energy_near_300_K_eV": 0.07}}, "agreement_between_methods": {"the_level_lies": {"in the gap's lower half": "HSE06, DD-r²SCAN and HISS"}, "the_lower_barrier_on_the_curves_is": {"the hole's": "HSE06, DD-r²SCAN and HISS"}, "the_electron's_capture_is": {"inverted": "HSE06, DD-r²SCAN and HISS"}, "the_hole's_capture_is": {"not inverted": "HSE06, DD-r²SCAN and HISS"}, "range_of_λ_among_the_hybrids_as_percent_of_its_mean": 18}, "atoms_in_HSE06": {"orbital_that_takes_the_carrier": "By Löwdin's projections at x = 0.5 and one k-point, which can make like atoms differ, it has 44% on O10 (mostly p), 16% on O11 (mostly p) and 12% on O3 (mostly p), and 28% on the half of the atoms that is furthest from the defect.", "bonds_and_near_distances_that_change_most_Å_from_+1_to_0": ["O10–Al3 2.390 → 1.994", "O10–O11 2.42 → 2.70", "Al4–O12 1.868 → 1.976", "Al3–O9 1.782 → 1.880", "O10–Al6 1.919 → 1.825", "O11–Al5 2.046 → 1.967", "Al6–O13 1.896 → 1.959"], "columns": "atom | place at x = 0, in Å from the defect's middle | move to x = 1, in Å | moments at x = 0 and 1, in μB | Bader charges likewise", "nearest_atoms": ["H1 | 0.86 -0.39 0.33 | 0.03 -0.01 0.00 | 0.00 0.00 | 0.61 0.61", "Mg1 | -0.86 0.39 -0.33 | 0.04 0.00 0.02 | 0.00 0.00 | 1.74 1.74", "O1 | 0.90 0.24 1.10 | 0.01 0.00 0.00 | 0.00 0.00 | -1.54 -1.54", "O2 | 0.11 -1.20 -0.98 | 0.01 -0.01 0.01 | 0.00 0.00 | -1.69 -1.70", "O3 | -2.63 0.51 -1.06 | 0.11 -0.06 0.01 | 0.08 0.00 | -1.66 -1.72", "O4 | 0.30 1.78 -1.05 | 0.01 0.01 0.00 | 0.00 0.00 | -1.71 -1.72", "O5 | -1.45 1.59 1.20 | 0.00 0.00 0.00 | 0.00 0.00 | -1.72 -1.72", "O6 | -1.44 -0.96 1.20 | 0.01 -0.01 0.02 | 0.00 0.00 | -1.72 -1.72", "Al1 | 1.75 -1.13 2.11 | 0.01 0.00 0.01 | 0.00 0.00 | 2.59 2.59", "O7 | 2.42 0.43 -1.02 | 0.00 0.00 0.00 | 0.00 0.00 | -1.72 -1.72", "O8 | 0.97 -2.53 1.18 | 0.00 0.00 0.00 | 0.00 0.00 | -1.72 -1.72", "Al2 | 1.72 1.76 0.24 | 0.01 0.01 0.00 | 0.00 0.00 | 2.59 2.59", "O9 | -1.37 1.80 -3.19 | -0.05 0.01 0.02 | 0.00 0.00 | -1.73 -1.73", "Al3 | -2.99 1.71 -2.44 | -0.12 -0.02 0.11 | 0.01 0.00 | 2.58 2.59", "O10 | -4.73 1.75 -0.81 | 0.14 -0.02 -0.19 | 0.60 0.00 | -1.17 -1.72", "Al4 | -5.52 0.22 -0.11 | 0.06 0.11 -0.06 | 0.01 0.00 | 2.59 2.59", "Al5 | -5.43 0.31 2.52 | -0.03 0.01 -0.04 | 0.00 0.00 | 2.59 2.59", "Al6 | -5.51 3.13 -1.89 | 0.04 -0.05 0.04 | 0.01 0.00 | 2.59 2.59", "O11 | -6.18 1.60 1.13 | -0.02 -0.02 0.04 | 0.18 0.00 | -1.58 -1.73", "O12 | -6.19 -0.96 1.17 | 0.00 0.02 -0.02 | 0.00 0.00 | -1.73 -1.72", "O13 | -6.18 4.34 -3.19 | -0.01 -0.01 0.01 | 0.00 0.00 | -1.73 -1.73"]}, "curves_in_HSE06": {"columns": "x | Q in u½Å | the cell's energy in eV above its own minimum, of Mg_Al–H_i(+1) | of Mg_Al–H_i(0). Brackets mark a point that the curve leaves out, as one charge's electrons are changing their state there or before it, and a dash one that wasn't obtained.", "points": ["-1.51 | -2.81 | 2.612 | 7.692", "-1.13 | -2.10 | 1.410 | 5.491", "-0.76 | -1.41 | 0.613 | 3.749", "-0.40 | -0.75 | 0.166 | 2.410", "0.00 | 0.00 | 0.000 | 1.254", "0.25 | 0.46 | 0.056 | 0.721", "0.50 | 0.93 | 0.201 | 0.330", "0.75 | 1.39 | (0.352) | 0.086", "1.00 | 1.86 | (0.402) | 0.000", "1.32 | 2.46 | (0.570) | 0.163", "1.61 | 2.99 | (1.027) | 0.636", "1.88 | 3.48 | (1.820) | 1.449", "2.12 | 3.94 | (3.015) | 2.664"]}, "host_crystal": {"primitive_cell_Å": ["-4.7596 0.0000 0.0000", "2.3798 -4.1219 0.0000", "-2.3798 1.3740 4.3321"], "supercell_matrix": [[-2, -3, -1], [0, 2, -1], [3, 0, -1]], "nearest_image_Å": 12.7, "means_over_directions_in_r²SCAN": {"optical_permittivity": 3.1, "static_permittivity": 10.1, "mean_longitudinal_optical_phonon_meV": 108}, "masses_of_one_band_and_valley_in_HSE06": {"electron": {"density_of_states": 0.38, "harmonic_mean": 0.38}, "hole": {"density_of_states": 2.1, "harmonic_mean": 0.9}}}, "notes_on_the_results": {"notes_with_values_in_HSE06_unless_they_name_another_method": ["This Mg_Al–H_i(+1) lies 0.05 eV above the lowest that was found at that charge. The level between the two charges' lowest states is at 0.35 eV from the valence band's edge.", "Mg_Al–H_i(+1) is never the lowest charge (a negative U), by at least 0.07 eV: +2 and 0 are equal at 0.42 eV from the valence band's edge.", "When the lowest Mg_Al–H_i(+1) was given an electron, it relaxed to a state 0.58 eV above the lowest Mg_Al–H_i(0).", "In r²SCAN a carrier spread over the cell on relaxing, so there are no values."]}, "run_times": ["HSE06 relaxation and search for lower electronic states in our DFT code, 4 runs (191 atoms): 18 to 41 s each on one H100.", "HSE06 in our DFT code: both charges' relaxations, the points of both curves, and the searches for lower electronic states (191 atoms): 262 s on one H100.", "HSE06 relaxation of the perfect supercell, and band edges in the primitive cell, in our DFT code (190 atoms): 22 s on one H200.", "HSE06 electron–phonon couplings with the band edges in our DFT code (191 atoms): 78 s on one H100.", "DD-r²SCAN in our DFT code: both charges' relaxations, the points of both curves, and the searches for lower electronic states (191 atoms): 236 s on one H100.", "DD-r²SCAN relaxation of the perfect supercell, and band edges in the primitive cell, in our DFT code (190 atoms): 14 s on one H200.", "HISS in our DFT code: both charges' relaxations, the points of both curves, and the searches for lower electronic states (191 atoms): 277 s on one H100.", "HISS relaxation of the perfect supercell, and band edges in the primitive cell, in our DFT code (190 atoms): 28 s on one H200.", "r²SCAN in our DFT code: both charges' relaxations, the points of both curves, and the searches for lower electronic states (191 atoms): 634 s on 32 vCPUs (AMD EPYC 9755).", "r²SCAN relaxation of the perfect supercell, and band edges in the primitive cell, in our DFT code (190 atoms): 12 s on 32 vCPUs (AMD EPYC)."]}